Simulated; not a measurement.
{"title": "A matched pair for the selective deposition of Mo: Mo(NtBu)₂(NMe₂)₂, with EtOH as the inhibitor, on TiN(100) and on SiO₂", "precursor": "Mo(NtBu)₂(NMe₂)₂ [bis(tert-butylimido)bis(dimethylamido)molybdenum]", "inhibitor": "EtOH [ethanol]", "co-reactant": "H₂ [hydrogen]", "series": ["Selective deposition: each precursor, after EtOH [ethanol], on two surfaces. The first is bare TiN(100), and the second is amorphous SiO₂ with 4.1 OH per nm²", "Selective deposition: Mo(NtBu)₂(NMe₂)₂ [bis(tert-butylimido)bis(dimethylamido)molybdenum], after each inhibitor, on two surfaces. The first is bare TiN(100), and the second is amorphous SiO₂ with 4.1 OH per nm²"], "method": "Plane-wave PAW DFT, on periodic slabs. Learned potentials quenched any glass and proposed the poses and paths, and r²SCAN+rVV10 refined the lowest, so it gives the structures, bond lengths and charges. The other functionals' energies are single points on those structures, with hybrids only where the slab has a gap. A lower pose or path may exist, and only a few sorts of first reaction were searched. On a layer those were up to three sorts at what is left of the surface, and one attack on the inhibitor.", "known_errors": "Such calculations failed our test of whether they predict a measured selectivity. A kinetic rule, which we fixed beforehand, turned their energies into a call of growth on one surface, on the other, or with no selectivity. It was right for 22 of 50 published cases (44%), where always saying “no selectivity” is right for 25. Of the 25 selective cases it got 6 and had 3 backwards, and it called 9 of the other 25 selective. Where all the functionals agreed it was right for 19 of 38. On 24 further cases it got 11, as does that same guess. This tests the slabs, the energies and that rule together, and says nothing of any one energy's accuracy. The simpler comparisons of rates that are given here weren't tested themselves, and neither they nor the methods' agreement should be read as a forecast of whether or where a film grows. Each surface is one small, ideal patch, which is taken to stay as it is. A rate is that of the most reactive site that was found, however scarce, so a face with few such sites can seem as reactive as one with many. Steps, grain boundaries, dirt, later reactions, the precursor's decomposition in the gas and the growth of nuclei are left out, so a ratio of first steps' rates isn't a film's selectivity. This method's transition states missed our check against measurements: r²SCAN+rVV10 put 18 of 19, mostly of small molecules on silicon and metals, lower against the gas than experiments do, and was off by 0.38 eV on average (76% of their mean size, or 3.7 decades in a rate at 250 °C), and rev-vdW-DF2 by 0.30 eV (59%). A second check judged r²SCAN+rVV10's mean errors by pass marks that we fixed beforehand. Its measurements are mostly of small molecules, and its desorptions mostly of weakly bound ones, near 200 K. The 55 free-energy barriers to desorption from metals were 22% off, mostly too high, which passes, but is no better than guessing one value for all (rev-vdW-DF2 was 30% off, mostly too low, and misses). Without Au and Ag r²SCAN+rVV10's error is 32%, which would miss. The 31 on bare oxides and graphite were 18% off, which passes (rev-vdW-DF2 was 29% off, and misses). The 20 prefactors of desorption were 1.5 decades off, mostly too high, which only just passes, but is no better than guessing one value for all. The 16 free-energy barriers to a first reaction on metals were 26% off, mostly too low, which misses (rev-vdW-DF2 was 26% off, mostly too low, and misses). The 14 free-energy barriers to a layer's decomposition on metals were 51% off, mostly too high, which misses, and is no better than guessing one value for all (rev-vdW-DF2 was 50% off, and misses). The worst was four times too high, in a perfect layer that left its fragments no free site, and 3 more layers gave no value. The 10 chances that a precursor reacts at a collision were 4.2 decades off, too high in 8, which misses, and is no better than guessing one value for all (rev-vdW-DF2 was 4.0 decades off, too high in 8, and misses). About half of those references are our estimates from the dose that saturates a face, whereas the calculation is for its best site. The 12 chances that H₂ or CH₄ reacts at a collision with a metal were 1.6 decades off, too high in 12, which passes (rev-vdW-DF2 was 1.0 decades off, too high in 10, and passes). The 43 full layers' densities were 27% off, which misses. On metals the outcome was right for 42 of 43 molecules that react on heating, and 18 of 27 that leave whole, which misses. Another 5 of its slowest cases hadn't ended. No rate was checked for a precursor of Mo, Ru or Hf, on a native oxide, or for any precursor on a layer. The SiO₂ slab isn't in its lowest form. The values here count from the slab as it was prepared, unless they say otherwise.", "definitions": "Energies are electronic ones, in eV, with no zero-point term. A binding energy, a top and a reaction energy count from the surface and the molecule apart, and are negative where they lie lower. A reaction's top is its highest saddle, or what stands in for one, and its products may lie higher still. Its barrier is that top above the whole molecule's bound state, as it's given. No barrier was searched between that state and the gas or a path's start, so the desorption barrier is taken as the binding's size. A reaction's values are those of the site where its path was followed, and its product may lie lower at another. A table of the fastest reaction's rates takes each method's own fastest at each temperature. But on a layer each reaction's way in from the gas was followed too, and gives the top where it's the harder step. A layer's loss counts from the intact layer, with any co-reactant apart. It's that of one of the better-held molecules, so a weaker one may go sooner, and the last ones later. A method that has no value for it is given r²SCAN+rVV10's in the fates. Those and the uptakes are a freshly dosed layer's, before any co-reactant. A star marks what is bound to the surface, and ·H a molecule or ligand that has taken up a hydrogen.", "rates": {"about": "Rates are by transition-state theory, from each named method's energies on r²SCAN+rVV10's structures, with a value for each temperature. The spread is the range of the methods' logarithms. rev-vdW-DF2 and optB88-vdW are close kin, so their agreement shows little. Gases are ideal, with their translation, rigid rotation, symmetry number and spin. Calculated vibrations are r²SCAN+rVV10's harmonic ones, of the whole molecule and of the surface's light atoms that it engages. A small imaginary one counts as real, and any under 50 cm⁻¹ is raised to that. Estimated vibrations come from a rule of ours, which turns a gas's rigid motions into soft vibrations and is fitted to calculated ones, so their prefactors are only typical ones. On 919 calculated states, most of them outside that fit, it misses the free energy's thermal part by 12% on average (about 13-fold in a rate at 280 °C), and by far more with bulky ligands, so it's shifted to match a like calculated state where there is one. For a bulky precursor that is bonded or reacting on an insulator's layer, that shift instead comes from fits of ours to how tightly its structure is held, made on about 4,000 calculated states. With each face left out in turn, they miss those states' thermal part by 5% on average (about threefold in a rate at 250 °C). They're less sure in the most crowded states, and at a top that is no saddle. On a conductor's layer the same fits are used, and are less sure, since they were made on insulators. They're corrected there by half of their mean miss on the clean face, for that precursor or else for others. Every site is taken to cover 0.2 nm², to match the calculated one, to ignore its neighbours and to trap each molecule that strikes it while it's empty. Desorption follows from that by detailed balance. “At once” marks a constant over kT/h, about 10¹³ s⁻¹, where this theory fails and no spread is given. A reaction's rate is how fast an unreacted site is converted for good, if that were its only reaction. A product can fall back until its by-product leaves, or until a further step uses it up, which is assumed to take a second. Only the time that a site spends unreacted is counted, so a rate can exceed that step's. A reaction with no barrier, whose product lies below the bound molecule, is taken straight from the gas, with no wait as that molecule, so its rate is an upper limit. A layer's group that leaves as a molecule counts as lost only once it's in the gas. An H atom that splits off an arriving molecule on a metal is assumed not to return. The rate includes the wait for a molecule, so it can't exceed the collisions, and methods that all reach that limit may still differ on the barrier. Tunnelling, other conformers and a weakly bound molecule's free gliding are left out, so the spread isn't the whole error. These are single steps on an ideal face, and not rates of growth.", "celsius": [150, 250, 350], "pressures_Pa": {"precursor": 10, "inhibitor": 100, "co-reactant": 100}}, "surfaces": {"TiN(100)": {"is": "bare TiN(100)", "work_function_eV": {"r²SCAN+rVV10": 2.78}}, "SiO₂": {"is": "amorphous SiO₂ with 4.1 OH per nm²", "note": "This is one patch of 1.5 nm² of one glass, whose sites differ from each other and from other patches'. It has strained small rings, and hollows about 5 Å deep.", "slab's_band_edges_from_the_vacuum_eV": {"r²SCAN+rVV10": {"highest_filled": -8.15, "lowest_empty": -1.93}, "HSE06-D3(BJ)": {"highest_filled": -9.09, "lowest_empty": -1.75}}}}, "precursor_on_the_clean_surfaces": {"TiN(100)": {"cell": "1.78 nm², 160 atoms before the gas, 3×3 k-points and 510 eV", "whole_molecule": {"held_by": "4 bonds between its N and the face's Ti and 1 bond between its Mo and the face's N", "shortest_distances_Å": {"its N to the face's Ti": 1.93, "its Mo to the face's N": 2.06}, "its_most_stretched_bond": "Mo–N, by 16%", "bader_charge_of_the_bound_molecule_e": -1.49, "binding_energy_eV": {"r²SCAN+rVV10": -4.38, "rev-vdW-DF2": -3.51, "optB88-vdW": -3.94, "spread": "0.87 eV (20%)"}, "vibrations": "calculated", "desorption": {"log10_prefactor_per_second_at_250_C": 24.7, "log10_rate_constant_per_second": {"r²SCAN+rVV10": [-26.5, -16.7, -10.1], "rev-vdW-DF2": [-16.2, -8.3, -3.0], "optB88-vdW": [-21.3, -12.5, -6.5], "spread": [10.3, 8.4, 7.1]}}}, "fastest_reaction_by_r²SCAN+rVV10_at_250_C": {"equation": "Mo(NtBu)₂(NMe₂)₂ → Mo(NtBu)₂(NMe₂)* + NMe₂*", "doubts": ["Some of these results are doubtful; see the notes after them."], "sort": "scission of its Mo–NMe₂ bond", "lengths_at_its_top_Å": {"Mo–N, parting": 3.7}, "bader_charge_of_the_gas's_atoms_at_its_end_e": -1.53, "reaction_energy_eV": {"r²SCAN+rVV10": -4.17, "rev-vdW-DF2": -3.3, "optB88-vdW": -3.75, "spread": "0.87 eV (21%)"}, "vibrations": "calculated", "log10_prefactor_per_second_at_250_C": 13.6, "notes_on_the_results": {"doubts": ["By r²SCAN+rVV10 at 250 °C its product mostly falls back, so its rate rests on the assumed further step, and would be higher if that is quicker."]}}, "other_reactions": [{"equation": "Mo(NtBu)₂(NMe₂)₂ → C₁₂H₂₉MoN₄* + H*, by C–H scission, with the H going to the face's N", "doubts": ["Some of these results are doubtful; see the notes after them."], "r²SCAN+rVV10": {"reaction_energy_eV": -2.49}, "notes_on_the_results": {"doubts": ["At 250 °C its product mostly falls back.", "Its product is only a shoulder just past the saddle, and no settled form of it was found."]}}]}, "SiO₂": {"cell": "1.45 nm², 101 atoms before the gas, 1×1 k-points and 540 eV", "whole_molecule": {"held_by": "2 hydrogen bonds between its N and the face's H", "shortest_distances_Å": {"its N to the face's H": 1.77}, "bader_charge_of_the_bound_molecule_e": 0.15, "binding_energy_eV": {"r²SCAN+rVV10": -1.36, "rev-vdW-DF2": -1.24, "optB88-vdW": -1.6, "HSE06-D3(BJ)": -1.43, "ωB97M-V": -1.3, "spread": "0.36 eV (26%)"}, "vibrations": "calculated", "desorption": {"log10_prefactor_per_second_at_250_C": 21.2, "log10_rate_constant_per_second": {"r²SCAN+rVV10": [6.0, 8.9, 10.9], "rev-vdW-DF2": [7.5, 10.1, 11.9], "optB88-vdW": [3.1, 6.6, 8.9], "HSE06-D3(BJ)": [8.3, 10.3], "ωB97M-V": [6.7, 9.5, 11.4]}}}, "fastest_reaction_by_r²SCAN+rVV10_at_250_C": {"equation": "O–H* + Mo(NtBu)₂(NMe₂)₂ → O–Mo(NtBu)₂(NMe₂)* + HNMe₂", "doubts": ["Some of these results are doubtful; see the notes after them."], "sort": "exchange of its NMe₂ with the face's O–H", "reaction_energy_with_the_by_product_in_the_gas_eV": {"r²SCAN+rVV10": -1.48, "rev-vdW-DF2": -1.34, "optB88-vdW": -1.65, "HSE06-D3(BJ)": -1.62, "ωB97M-V": -1.53, "spread": "0.31 eV (21%)"}, "desorption_barrier_of_the_by_product_eV": {"r²SCAN+rVV10": 0.76, "rev-vdW-DF2": 0.64, "optB88-vdW": 0.73, "HSE06-D3(BJ)": 0.6, "ωB97M-V": 0.75, "spread": "0.16 eV (21%)"}, "vibrations": "calculated", "notes_on_the_results": {"doubts": ["No barrier was found on the path to its product, so its rate is an upper limit."]}}, "other_reactions": [{"equation": "O–H* + Mo(NtBu)₂(NMe₂)₂ → O–Mo(NtBu)(NHtBu)(NMe₂)₂*", "doubts": ["Some of these results are doubtful; see the notes after them."], "r²SCAN+rVV10": {"reaction_energy_eV": -1.75}, "notes_on_the_results": {"doubts": ["At 250 °C its product mostly falls back.", "Another proposed path, which might be lower, came to nothing in DFT."]}}]}}, "inhibitor_on_the_clean_surfaces": {"TiN(100)": {"cell": "1.16 nm², 104 atoms before the gas, 3×3 k-points and 540 eV", "whole_molecule": {"held_by": "1 bond between its O and the face's Ti and 1 hydrogen bond between its H and the face's N", "shortest_distances_Å": {"its O to the face's Ti": 2.28, "its H to the face's N": 2.18}, "bader_charge_of_the_bound_molecule_e": -0.03, "binding_energy_eV": {"r²SCAN+rVV10": -0.9, "rev-vdW-DF2": -0.77, "optB88-vdW": -0.86, "spread": "0.13 eV (14%)"}, "vibrations": "calculated", "desorption": {"log10_prefactor_per_second_at_250_C": 16.7, "log10_rate_constant_per_second": {"r²SCAN+rVV10": [7.2, 9.0, 10.2], "rev-vdW-DF2": [8.7, 10.2, 11.2], "optB88-vdW": [7.6, 9.4, 10.5], "spread": [1.5, 1.2, 1.0]}}}, "fastest_reaction_by_r²SCAN+rVV10_at_250_C": {"equation": "EtOH → OEt* + H*, by O–H scission, with the H going to the face's N", "doubts": ["Some of these results are doubtful; see the notes after them."], "sort": "scission of its O–H bond at the face's N", "lengths_at_its_top_Å": {"O–H, parting": 1.27, "H–N, forming": 1.26}, "bader_charge_of_the_gas's_atoms_at_its_end_e": -0.27, "vibrations": "calculated", "log10_prefactor_per_second_at_250_C": 12.6, "notes_on_the_results": {"doubts": ["By r²SCAN+rVV10 at 250 °C its H could return within a second, so its rate holds only if that H is carried off."]}}, "other_reactions": [{"equation": "EtOH → C₂H₅O* + H*, by C–H scission, with the H going to the face's N", "notes_on_the_results": {"doubts": ["At 250 °C its product mostly falls back."]}}, {"equation": "EtOH → C₂H₅O* + H*, by C–H scission, on the face's metal atoms"}]}, "SiO₂": {"cell": "1.45 nm², 101 atoms before the gas, 1×1 k-points and 540 eV", "whole_molecule": {"held_by": "1 hydrogen bond between its O and the face's H and 1 hydrogen bond between its H and the face's O", "shortest_distances_Å": {"its O to the face's H": 1.59, "its H to the face's O": 1.91}, "bader_charge_of_the_bound_molecule_e": 0.04, "binding_energy_eV": {"r²SCAN+rVV10": -1.0, "rev-vdW-DF2": -0.98, "optB88-vdW": -1.11, "HSE06-D3(BJ)": -1.01, "ωB97M-V": -0.96, "spread": "0.15 eV (15%)"}, "vibrations": "calculated", "desorption": {"log10_prefactor_per_second_at_250_C": 17.0, "log10_rate_constant_per_second": {"r²SCAN+rVV10": [6.3, 8.3, 9.7], "rev-vdW-DF2": [6.5, 8.5, 9.9], "optB88-vdW": [5.0, 7.3, 8.8], "HSE06-D3(BJ)": [6.1, 8.2, 9.6], "ωB97M-V": [6.7, 8.7, 10.0], "spread": [1.7, 1.4, 1.2]}}}, "fastest_reaction_by_r²SCAN+rVV10_at_250_C": {"equation": "OH* + EtOH → OEt* + H₂O", "doubts": ["Some of these results are doubtful; see the notes after them."], "sort": "condensation of its O–H with the face's O–H group", "lengths_at_its_top_Å": {"O–H, parting": 1.16, "Si–O, forming": 1.79, "H–O, forming": 1.18}, "reaction_energy_with_the_by_product_in_the_gas_eV": {"r²SCAN+rVV10": -0.16, "rev-vdW-DF2": -0.16, "optB88-vdW": -0.21, "HSE06-D3(BJ)": -0.16, "ωB97M-V": -0.19, "spread": "0.05 eV (31%)"}, "desorption_barrier_of_the_by_product_eV": "The products lie under 0.1 eV higher apart than where the path ended, which may be a strained state.", "vibrations": "calculated", "log10_prefactor_per_second_at_250_C": 11.5, "notes_on_the_results": {"doubts": ["A stretch of its way has no located saddle, and a higher one may lie there.", "One of its bonds parts where no saddle was located, so its saddle is that of another stage."]}}, "other_reactions": [{"equation": "EtOH → OEt* + H*, by O–H scission, opening one of the face's Si–O bonds", "notes_on_the_results": {"doubts": ["At 250 °C its product mostly falls back.", "A path with a saddle 0.37 eV lower was passed over, for its poorer product or its other stages."]}}]}}, "inhibitor_layers": {"TiN(100)": {"form": "a layer of C₂H₅O from EtOH, held by O–Ti bonds (EtOH → C₂H₅O* + ½ H₂)", "molecules_in_the_cell": 12, "molecules_per_nm2": 6.7, "bonds_to_the_face": {"O–Ti": {"for_each_molecule": 1.0, "mean_Å": 1.82}}, "share_of_the_face_hidden_from_above": 0.98, "widest_opening_from_above_Å": 0.5, "widest_opening_with_one_missing_Å": 2.6, "energy_of_adding_the_first_eV": {"r²SCAN+rVV10": -1.43, "rev-vdW-DF2": -1.22, "optB88-vdW": -1.38, "spread": "0.21 eV (15%)"}, "loss_by_heat": {"equation": "C₂H₅O* → C₂H₅* + O*", "doubts": ["Some of these results are doubtful; see the notes after them."], "reaction_energy_eV": {"r²SCAN+rVV10": 0.72, "rev-vdW-DF2": 0.97, "optB88-vdW": 0.84, "spread": "0.25 eV (35%)"}, "vibrations": "calculated and estimated", "log10_rate_of_crossing_its_top_per_molecule_per_second": {"r²SCAN+rVV10": [-9.0, -4.7, -1.7], "rev-vdW-DF2": [-9.2, -4.8, -1.8], "optB88-vdW": [-8.1, -3.9, -1.1], "spread": [1.1, 0.9, 0.7]}, "notes_on_the_results": {"doubts": ["By r²SCAN+rVV10 at 250 °C its product mostly falls back, so its rate of crossing is an upper limit on its decomposing by this path.", "In C₂H₅O* → C₂H₅* + O* nothing was followed to the gas. Its products lie where the path ended, which may be far above their lowest places. So the molecule may decompose nearly as fast as it crosses that top."]}}, "loss_by_H₂": {"equation": "C₂H₅O* + H₂ → EtOH + H*", "note": "In r²SCAN+rVV10 its top is crossed far faster than this, and the rate is set by the escape of what leaves.", "reaction_energy_with_the_by_product_adsorbed_eV": {"r²SCAN+rVV10": 0.4, "rev-vdW-DF2": 0.48, "optB88-vdW": 0.53, "spread": "0.13 eV (32%)"}, "reaction_energy_with_the_by_product_in_the_gas_eV": {"r²SCAN+rVV10": 2.13, "rev-vdW-DF2": 2.01, "optB88-vdW": 2.23, "spread": "0.22 eV (10%)"}, "vibrations": "calculated", "log10_rate_per_molecule_per_second": {"rev-vdW-DF2": [-15.9, -11.3, -8.1], "optB88-vdW": [-18.5, -13.4, -9.9]}}}, "SiO₂": {"form": "a layer of C₂H₅O from EtOH, held by O–Si bonds, in place of some of the face's OH (EtOH + OH* → C₂H₅O* + H₂O)", "molecules_in_the_cell": 5, "molecules_per_nm2": 3.4, "height_Å": 2.1, "bonds_to_the_face": {"O–Si": {"for_each_molecule": 1.0, "mean_Å": 1.61}}, "hydrogen_bonds": {"the face's O–H to its O": {"for_each_molecule": 0.2, "mean_Å": 2.04}}, "share_of_the_face_hidden_from_above": 0.62, "widest_opening_from_above_Å": 4.2, "widest_opening_with_one_missing_Å": 4.8, "face's_protons_left_in_the_cell": {"O–H": 1}, "energy_of_adding_the_first_eV": {"r²SCAN+rVV10": -0.2, "rev-vdW-DF2": -0.21, "optB88-vdW": -0.29, "HSE06-D3(BJ)": -0.23, "ωB97M-V": -0.24, "spread": "0.09 eV (45%)"}, "loss_by_heat": {"equation": "C₂H₅O* + H* → EtOH", "doubts": ["Some of these results are doubtful; see the notes after them."], "reaction_energy_with_the_by_product_in_the_gas_eV": {"r²SCAN+rVV10": 2.22, "rev-vdW-DF2": 2.04, "optB88-vdW": 2.22, "HSE06-D3(BJ)": 2.13, "ωB97M-V": 2.23, "spread": "0.19 eV (9%)"}, "vibrations": "calculated", "log10_rate_per_molecule_per_second": {"r²SCAN+rVV10": [-8.2, -3.4, -0.4], "rev-vdW-DF2": [-6.0, -1.8, 0.8], "optB88-vdW": [-8.2, -3.4, -0.2], "HSE06-D3(BJ)": [-7.1, -2.7, 0.0], "ωB97M-V": [-8.3, -3.6, -0.7], "spread": [2.3, 1.8, 1.5]}, "notes_on_the_results": {"doubts": ["Another proposed path, which might be lower, came to nothing in DFT.", "The step C₂H₅O* + H* → EtOH uses up a cell's 1 remaining acidic H, so by itself it can take at most 1 of its 5 molecules, and only thins the layer."]}}, "loss_by_H₂": {"equation": "C₂H₅O* + H₂ → EtOH + H*", "doubts": ["Some of these results are doubtful; see the notes after them."], "reaction_energy_with_the_by_product_in_the_gas_eV": {"r²SCAN+rVV10": 1.33, "rev-vdW-DF2": 1.22, "optB88-vdW": 1.37, "HSE06-D3(BJ)": 1.21, "ωB97M-V": 1.31, "spread": "0.16 eV (12%)"}, "vibrations": "calculated", "log10_rate_per_molecule_per_second": {"r²SCAN+rVV10": [-22.4, -17.4, -14.0], "rev-vdW-DF2": [-21.8, -16.9, -13.6], "optB88-vdW": [-22.5, -17.4, -14.0], "HSE06-D3(BJ)": [-22.2, -17.2, -13.8], "ωB97M-V": [-23.6, -18.4, -14.8], "spread": [1.8, 1.5, 1.2]}, "notes_on_the_results": {"doubts": ["One of its bonds parts where no saddle was located, so its saddle is that of another stage."]}}, "notes_on_the_results": {"doubts": ["By r²SCAN+rVV10 this form wouldn't be taken up in 100 s at 100 Pa and then stay for a second, between 100 and 300 °C, so the layer may not form."]}}}, "precursor_on_a_full_layer": {"TiN(100)": {"cell": "1.78 nm², with 256 atoms in the slab and its layer, 2×2 k-points and a cutoff of 540 eV", "not_searched": ["The clean face's reaction Mo(NtBu)₂(NMe₂)₂ → C₁₂H₂₉MoN₄* + H*, by C–H scission, with the H going to the face's N wasn't searched here."], "whole_molecule": {"held_by": "no bond or hydrogen bond, going by distances", "shortest_distances_Å": {"its H to an inhibitor's H": 2.3}, "height_of_its_Mo_above_the_undisturbed_layer's_highest_heavy_atom_Å": 4.6, "bader_charge_of_the_bound_molecule_e": 0.01, "binding_energy_eV": {"r²SCAN+rVV10": -0.65, "rev-vdW-DF2": -0.56, "optB88-vdW": -0.87, "spread": "0.31 eV (48%)"}, "vibrations": "estimated", "desorption": {"log10_rate_constant_per_second": {"r²SCAN+rVV10": ["at once", "at once", "at once"], "rev-vdW-DF2": ["at once", "at once", "at once"], "optB88-vdW": [10.7, 12.4, "at once"]}}}}, "SiO₂": "It wasn't calculated, since this layer isn't shown to stay at any of these temperatures, by any of the methods."}, "precursor_on_a_layer_with_one_molecule_missing": {"TiN(100)": {"cell": "1.78 nm², with 248 atoms in the slab and its layer, 2×2 k-points and a cutoff of 540 eV", "not_searched": ["The clean face's reaction Mo(NtBu)₂(NMe₂)₂ → C₁₂H₂₉MoN₄* + H*, by C–H scission, with the H going to the face's N wasn't searched here."], "whole_molecule": {"held_by": "no bond or hydrogen bond, going by distances", "shortest_distances_Å": {"its H to an inhibitor's H": 2.09}, "height_of_its_Mo_above_the_undisturbed_layer's_highest_heavy_atom_Å": 3.1, "bader_charge_of_the_bound_molecule_e": 0.01, "binding_energy_eV": {"r²SCAN+rVV10": -0.71, "rev-vdW-DF2": -0.56, "optB88-vdW": -0.92, "spread": "0.36 eV (51%)"}, "vibrations": "estimated", "desorption": {"log10_rate_constant_per_second": {"r²SCAN+rVV10": [12.6, "at once", "at once"], "rev-vdW-DF2": ["at once", "at once", "at once"], "optB88-vdW": [10.1, 12.0, "at once"]}}}, "fastest_reaction_by_r²SCAN+rVV10_at_250_C": {"equation": "Mo(NtBu)₂(NMe₂)₂ → Mo(NtBu)₂(NMe₂)* + NMe₂*", "doubts": ["Some of these results are doubtful; see the notes after them."], "sort": "scission of its Mo–NMe₂ bond", "lengths_at_its_top_Å": {"Mo–N, parting": 2.87}, "reaction_energy_eV": {"r²SCAN+rVV10": 0.38, "rev-vdW-DF2": 0.84, "optB88-vdW": 0.34, "spread": "0.50 eV (132%)"}, "vibrations": "estimated", "log10_prefactor_per_second_at_250_C": 10.0, "notes_on_the_results": {"doubts": ["By r²SCAN+rVV10 at 250 °C its product mostly falls back, so its rate rests on the assumed further step, and would be higher if that is quicker.", "Its product has a MoC₁₀H₂₄N₃ with no bond to the face or the layer. Whether that would stay wasn't calculated."]}}}, "SiO₂": "It wasn't calculated, since this layer isn't shown to stay at any of these temperatures, by any of the methods."}, "comparison": {"about": "These are calculated steps on ideal slabs, and no forecast of whether or where a film grows, even where the methods agree. A rule that we built on such steps called 22 of 50 published cases of selective deposition rightly (44%), where always saying “no selectivity” gets 25. What follows comes from the same states as the rates above. The precursor's uptake is how often an empty site gains it for at least a second. Where the bound molecule stays that long, every collision is assumed to count, less any that a calculated saddle before that state turns back. Otherwise it's the collisions times the chance of its likeliest reaction that leaves its central atom there. It has a range where a product can fall back or carry that atom off, or where the whole molecule, if it ignored its neighbours, would fill most sites but leaves within a second, as the further step that uses that state up takes a second or no time. Where r²SCAN+rVV10 has a by-product leave within that second, its calculated exit is the further step, and gives no range. By our own criterion the inhibitor stays where a lone molecule takes the layer's form within 100 s at 100 Pa, and then can't return to the gas within a second. A form that loses an H to a metal, or an acidic one to a bare metallic nitride's N or a metal's adsorbed O (whose hop to the metal is assumed), stays instead unless it's over 0.2 eV uphill in free energy, with that H adsorbed or gone as H₂ at 0.1 Pa, and always where we lack the H's energy. The layer is then taken to be complete, unless heat removes one of its molecules, or takes one over the top of a scission on a metal (other than a β hydrogen's), within a second, which may only thin it, and the precursor then has no rate. Nor has it where a form that wouldn't last crosses such a top, or loses one of two fragments other than H, sooner than it returns to the gas. Otherwise, where no form stays the surface is taken to be clean, though a few molecules may still break there, and where only another form does, whose layer wasn't calculated, the precursor has no rate. A layer is full by our own cut-off on what a further molecule gains, and a missing molecule's site is as it was before the inhibitor came. Further bonds, cross-links and reactions of a molecule's leftover ligands are left out, and only a few sorts of loss were searched. A form that has given off a by-product is assumed not to return, though on a hydroxylated oxide it might, by taking a neighbouring OH's proton.", "the_inhibitor's_fate": {"TiN(100)": {"r²SCAN+rVV10": ["stays", "stays", "stays"], "rev-vdW-DF2": ["stays", "stays", "stays"], "optB88-vdW": ["stays", "stays", "stays"]}, "SiO₂": {"r²SCAN+rVV10": ["reacts too slowly to stay", "reacts too slowly to stay", "reacts too slowly to stay"], "rev-vdW-DF2": ["reacts too slowly to stay", "reacts too slowly to stay", "reacts too slowly to stay"], "optB88-vdW": ["reacts too slowly to stay", "reacts too slowly to stay", "reacts too slowly to stay"], "HSE06-D3(BJ)": ["reacts too slowly to stay", "reacts too slowly to stay", "reacts too slowly to stay"], "ωB97M-V": ["reacts too slowly to stay", "reacts too slowly to stay", "reacts too slowly to stay"]}}, "log10_of_the_precursor's_uptake_on_TiN(100)_over_that_on_SiO₂": {"without the inhibitor": {"r²SCAN+rVV10": [0.0, 0.0, 0.0], "rev-vdW-DF2": [0.0, 0.0, 0.0], "optB88-vdW": [0.0, 0.0, 0.0], "spread": [0.0, 0.0, 0.0]}}, "at_250_C": {"the inhibitor": "By r²SCAN+rVV10, on TiN(100) the inhibitor stays, and on SiO₂ it reacts too slowly to stay. On TiN(100) the layer's form lasts only if the H that it loses is carried off. On SiO₂ the inhibitor would react in about 10^2.5 s, so a longer dose or a slightly lower barrier would leave some of it.", "without the inhibitor": "By r²SCAN+rVV10, on TiN(100) the precursor binds by 4.4 eV and stays, and is assumed to be taken up at every collision, which is an upper limit, as any barrier on its way in is left out. On SiO₂ the precursor is taken up by reacting (O–H* + Mo(NtBu)₂(NMe₂)₂ → O–Mo(NtBu)₂(NMe₂)* + HNMe₂), at about 10^4 s⁻¹. On SiO₂ DFT didn't search for a barrier on the way to that path's start, so the rate may be too high. Its calculated uptake is within tenfold on the two by all 3 methods. It's over 1 s⁻¹ on both by all 3 methods."}}, "run_times": {"about": "Measured hours of all the calculations that this pair draws on, most of which other records share. A card is a GPU.", "programs": ["dft", "dft", "PET-MAD-S 1.6.0", "dft-python", "simple-dftd3 1.7"], "r²SCAN+rVV10": {"core_hours": 3326.22}, "rev-vdW-DF2": {"core_hours": 275.43}, "optB88-vdW": {"core_hours": 336.99}, "HSE06-D3(BJ)": {"core_hours": 0.36, "card_hours": 0.15}, "ωB97M-V": {"core_hours": 1.03, "card_hours": 0.28}, "searches, and other runs": {"core_hours": 1216.62, "card_hours": 0.28}}}